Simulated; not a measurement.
{"formula": "Bi3GaSe6", "space_group": "Cmc2_1", "property": "refractive index and optical absorption", "method": {"name": "r²SCAN with spin–orbit coupling, by independent particles, with the shift that would give HSE06's gap without the coupling, and without excitons, local fields or phonons", "program": "dft", "known_error": "In our tests it missed 15 measured gaps of compounds of Tl, Pb or Bi by 0.4 eV on average, mostly too low, and eight refractive indices were 4% too high."}, "notes": ["Each transition is smeared by 0.1 eV, which limits how well an onset is placed.", "The remaining notes are on the crystal's structure and ground state.", "Without spin–orbit coupling, the gap in r²SCAN+rVV10 of a compound of Pb, Bi or Po can be far wider than the real one, as it is in PbTe and Bi₂Te₃.", "With spin–orbit coupling a gap in r²SCAN+rVV10 is usually too narrow, so it needn't be nearer the real one than the gap without."], "caution": "The crystal's structure or ground state is in some doubt; see the notes after the results.", "structure": {"cell": {"a": 11.461, "b": 14.16, "c": 6.835}, "sites": [["Bi", "4a", 0, 0.0991, 0], ["Bi", "8b", 0.1847, 0.3983, 0.0985], ["Ga", "4a", 0, 0.3018, 0.6355], ["Se", "4a", 0, 0.279, 0.2915], ["Se", "4a", 0, 0.457, 0.7812], ["Se", "8b", 0.1624, 0.0324, 0.3011], ["Se", "8b", 0.1654, 0.2338, 0.8074]], "relaxed_in": "r²SCAN+rVV10", "starting_structure": "a calculated one from the Alexandria database"}, "values": {"refractive_index_at_long_wavelengths": 4.05, "electronic_permittivity": 16.4, "refractive_index_at_589_nm": 4.4, "refractive_index_at_589_nm_by_polarisation": {"along a": 4.48, "along b": 4.42, "along c": 4.32}, "birefringence_at_long_wavelengths": 0.238, "birefringence_at_589_nm": 0.168, "abbe_number": null, "onset_of_direct_absorption_at_1_per_μm_eV": 1.22, "onset_above_band_gap_eV": 0.12, "onset_of_direct_absorption_at_10_per_μm_eV": 1.33, "direct_absorption_at_589_nm_per_μm": 50, "efficiency_of_an_ideal_solar_cell_0.5_μm_thick_by_direct_absorption_percent": 28.9}, "ground_state": {"method": "r²SCAN+rVV10", "program": "dft", "energy_above_hull_meV_per_atom": 62, "magnetic_order": "none"}, "notes_on_the_results": {"notes": ["Every transition is moved up by 0.26 eV, which without the coupling would make the least direct gap 1.65 eV, as in HSE06. The coupling narrows r²SCAN's least direct gap by 0.43 eV, to 0.96 eV, which the shift makes 1.22 eV. It narrows r²SCAN's band gap by 0.31 eV, and the same change turns the 1.42 eV in HSE06 into 1.10 eV.", "All polarisations reach 1 per μm together, at 1.22 eV.", "Up to 8 eV, the mean ε₂, smoothed by 0.1 eV, has a peak of 20 at 2.1 eV.", "Light of 589 nm lies above the direct gap, so the index there is the real part of a complex one, which we haven't tested and which can change fast with the wavelength. The mean index doesn't rise from 656 nm to 486, where it is 4.90 and 3.62, so it has no Abbe number.", "Sunlight (AM1.5G) offers 44.2 mA/cm² above the band gap of 1.10 eV, of which a film 500 nm thick on a mirror, with no reflection at its front, absorbs 38.9 by direct transitions. With only the radiative loss of a perfect absorber with that gap, a film's efficiency would be 28.9%.", "Without the coupling, by the same functional and shift, absorption would reach 1 per μm at 1.74 eV, which is 0.32 eV above its band gap of 1.42 eV; the spread between polarisations would be 0.11 eV; at 589 nm the absorption would be 24 per μm and the index 5.17; a film's efficiency would be 22.3%.", "The remaining notes are on the crystal's structure and ground state.", "The ground state's band edges weren't searched for again with spin–orbit coupling, so its gap with that may be too wide."]}, "run_times": {"this_property": ["r²SCAN single point, 2 runs (20 atoms): 16 s (16 k-points) and 36 s (80 k-points) on 4 vCPUs.", "r²SCAN single point with band energies, 3 runs (20 atoms, 16 k-points): from 33 s (bands at 47 k-points) to 40 s (bands at 35 k-points) on 16 vCPUs (Intel Xeon), summing to 1.9 min.", "HSE06 single point with band energies (20 atoms, 36 k-points, bands at 5 k-points): 62 s on 32 vCPUs (Intel Xeon).", "r²SCAN+SOC single point with band energies (20 atoms, 16 k-points, with a search for the band edges over many further k-points): 67 s on 16 vCPUs (Intel Xeon).", "r²SCAN+SOC single point with independent-particle optics (20 atoms, 64 k-points, 512-point k-mesh for the optics, 506 bands): 17 min on 16 vCPUs (Intel Xeon).", "r²SCAN single point with independent-particle optics (20 atoms, 64 k-points, 512-point k-mesh for the optics, 253 bands): 2.2 min on 16 vCPUs (AMD EPYC).", "r²SCAN single point with independent-particle optics (20 atoms, 36 k-points, 253 bands, k·p interpolation between the k-points): 2.5 min on 4 vCPUs (Intel Xeon).", "Together these used 6.6 vCPU-hours."]}}